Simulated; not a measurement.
{"formula": "Tl4CdI6", "space_group": "P4/mnc", "property": "the gap in a hybrid that is tuned to an exact condition in this crystal", "method": {"name": "an optimally tuned hybrid, starting from the crystal as relaxed in r²SCAN+rVV10", "program": "Our DFT code; Quantum ESPRESSO 7.5 and the patched development version 8.0dev_s227 for the tuning; Wannier90 4.0.3", "run_in": "an optimally tuned hybrid with spin–orbit coupling", "in_general": "It is a PBE-based variant of Wing et al.'s hybrid (arXiv:2012.03278). Exact exchange has a share 1/ε∞ at long range. At short range it is tuned until removing an electron from a valence Wannier function costs its level's depth. Elements beyond Ni bring spin–orbit coupling. On 16 simple solids' measured cells, ours missed measured gaps by 0.13 eV on average, 0.4 at worst, allowing for omitted zero-point motion. Quantum ESPRESSO gives the energies, Wannier90 the function, pydefect the images' term and our DFT code the bands. Our own scripts find the share and the function's level and spread, and take spin–orbit coupling and off-mesh edges from a simpler hybrid.", "caveats": ["With r²SCAN's permittivity in place of a hybrid's, this version's gaps lay 0.1 eV under the published method's on average in 16 solids, and 0.3 eV under at most."]}, "notes": ["The crystal as relaxed in r²SCAN+rVV10 was calculated, with no atom moved, in a hybrid based on PBE whose share of exact exchange changes smoothly with the distance between electrons, from one value to another, and is half-way at 1.3 Å. That distance, set by a range parameter of 0.2 per bohr, is held fixed. Quantum ESPRESSO and Wannier90 tuned the share, and our DFT code gave the bands.", "The share at short range was tuned on a Wannier function of the topmost isolated valence bands (17 per formula unit), the one whose mean level was highest in a first trial. Its centre is at I, and its spread is 4.38 Å².", "None of the solids behind this hybrid's stated error has an element beyond Ba, so its error here may be larger."], "structure": {"cell": {"a": 9.102, "c": 9.706}, "sites": [["Tl", "8g", 0.1457, 0.6457, 0.25], ["Cd", "2a", 0, 0, 0], ["I", "4e", 0, 0, 0.2933], ["I", "8h", 0.1417, 0.3122, 0]], "relaxed_in": "r²SCAN+rVV10", "starting_structure": "a measured one from the Crystallography Open Database"}, "values": {"band_gap_by_the_optimally_tuned_hybrid_in_eV": 2.75, "excess_of_the_least_direct_gap_over_the_band_gap_by_the_optimally_tuned_hybrid_in_eV": 0, "tuned_share_of_exact_exchange_at_short_range_in_%": 38.8, "spread_of_the_Wannier_function_that_it's_tuned_on_in_Å²": 4.38}, "notes_on_the_results": {"notes": ["At long range the share is 16.4%, the inverse of the electronic permittivity, which by perturbation theory in r²SCAN is 6.11, the mean of the principal values 6.10, 6.10 and 6.14.", "In exact theory, taking an electron out of the highest filled level costs just that level's depth. A solid's bands are too spread out to show whether a hybrid obeys this, so it is asked of the function. In a cell of 44 atoms, with 0.29 eV added for the hole's periodic images, taking the electron out cost 0.19 eV more than the depth at a share of 27%, and 0.05 eV less than the depth at a share of 42%. A straight line through those gives the tuned share, 38.8%. An error of a tenth in the images' term would move that by 1.8 points.", "Band gap in the tuned hybrid, with spin–orbit coupling: 2.75 eV, direct, at Γ. Without the coupling the band gap is 3.13 eV. The change that the coupling makes was found on a coarser k-mesh."]}, "run_times": {"this_calculation": ["Our DFT code, r²SCAN DFPT permittivity and Born charges with their ground state (22 atoms, 3×3×3 k-mesh, further k-points of its own for the field's response): 59 s on 16 vCPUs (AMD EPYC).", "pydefect, image-charge correction: 2 s on 4 vCPUs (Intel Xeon).", "Our DFT code, PBE-based global hybrid single point with band energies (22 atoms, 3×3×3 k-mesh, bands at 5 k-points): 2.4 min on 32 vCPUs (AMD EPYC).", "Our DFT code, PBE-based global hybrid single point with band energies (22 atoms, 4 k-points, bands at 3 k-points): 1.9 min on 16 vCPUs (AMD EPYC).", "Our DFT code, range-separated hybrid single point (22 atoms, 3×3×3 k-mesh): 87 s on 32 vCPUs (AMD EPYC).", "Our DFT code, range-separated hybrid single point (22 atoms, 4 k-points): 75 s on 16 vCPUs (AMD EPYC).", "Our DFT code, r²SCAN+SOC single point with band energies (22 atoms, 8 k-points, with a search for the band edges over many further k-points): 41 s on 16 vCPUs (AMD EPYC).", "Our DFT code, PBE-based global hybrid+SOC single point (22 atoms, 4 k-points): 17 min on 32 vCPUs (AMD EPYC)."]}}